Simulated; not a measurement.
{"formula": "La2PdIn2", "space_group": "C2/m", "property": "orbital make-up of the electronic states", "method": {"name": "r²SCAN, with Löwdin's projections of the states", "program": "our DFT code", "known_error": "In our tests on 61 crystals, our DFT code and VASP agreed within 0.05 eV on a centre and 1 point on a share nine times in ten, but another choice of orbitals often changes a share by 10 to 60% of itself, and typically moves a centre by 0.1 eV, or by 0.3 for an early metal's d and 0.7 for a metal's p."}, "notes": ["Our DFT code projects the states on free atoms' orbitals, made orthogonal by Löwdin's method, and our own script averages over energy, so counts and shares are approximate.", "A shell's centre is the mean energy of the middle 80% of its filled states, over all its element's atoms, and its marks are the means around their 10% and 90% points. Its count includes its share of the bonds, so a formally empty shell has one too.", "Energies are from the Fermi level, and states are counted down to −12 eV, or −17 for La 5d, In 5s and In 5p. A shell may have gaps between its marks, so its centre is a mean and needn't be a level. Weight in a distant band can pull a mark far out, and the centre too.", "Densities of states are of both spins, and are converged to about 5%, except beside narrow peaks and in dips. Those at the Fermi level are averaged over about 0.1 eV, so beside a steep edge they take in its tail.", "The rest of the states lies in shells that aren't named, such as most elements' outer s, or in no orbital, as between the atoms. Most metals' empty p shells aren't projected on, so their neighbours' counts and shares take in part of that weight.", "The d shell of La is wide enough to take in part of the neighbours' states, so its weight in the filled states and at the Fermi level can be too high.", "The f shell of La is empty in the free atom, so its count is mixed in from other states, and its weight in the filled states and at the Fermi level depends much on the projection.", "These states are calculated without spin–orbit coupling, which would split In 5p."], "caution": "The crystal's structure or ground state is in some doubt; see the notes after the results.", "structure": {"cell": {"a": 12.467, "b": 4.052, "c": 13.075, "beta": 118.54}, "sites": [["La", "4i", 0.0745, 0, 0.3538], ["La", "4i", 0.2073, 0, 0.1183], ["Pd", "4i", 0.2804, 0, 0.7056], ["In", "4i", 0.3792, 0, 0.4074], ["In", "4i", 0.4768, 0, 0.1076]], "relaxed_in": "r²SCAN", "starting_structure": "a calculated one from the Alexandria database"}, "values": {"filled_shells": {"La 5d": {"electrons_per_atom": 2.0, "centre_eV": -1.87, "lower_mark_eV": -5.2, "upper_mark_eV": -0.2}, "La 4f": {"electrons_per_atom": 0.1, "centre_eV": -1.46, "lower_mark_eV": -3.9, "upper_mark_eV": -0.2}, "Pd 4d": {"electrons_per_atom": 9.2, "centre_eV": -3.41, "lower_mark_eV": -4.0, "upper_mark_eV": -2.8}, "In 5s": {"electrons_per_atom": 1.2, "centre_eV": -5.47, "lower_mark_eV": -6.9, "upper_mark_eV": -2.2}, "In 5p": {"electrons_per_atom": 2.1, "centre_eV": -1.63, "lower_mark_eV": -4.4, "upper_mark_eV": -0.3}}, "states_at_the_fermi_level_per_eV_per_atom": 0.66, "mean_states_per_eV_per_atom_in_ranges_from_the_fermi_level": {"−1.5 to 0 eV": 0.72, "−0.3 to 0 eV": 0.75, "0 to 0.3 eV": 0.65, "0 to 1.5 eV": 0.8}, "shares_at_the_fermi_level_percent": {"La 5d": 48, "In 5p": 33, "La 4f": 5, "Pd 4d": 5, "In 5s": 3, "the rest": 6}, "states_at_the_fermi_level_per_eV_per_atom_of_its_element": {"La 5d": 0.8, "La 4f": 0.088, "Pd 4d": 0.16, "In 5s": 0.042, "In 5p": 0.54}}, "ground_state": {"method": "r²SCAN", "program": "our DFT code", "energy_above_hull_meV_per_atom": 84, "magnetic_order": "none"}, "notes_on_the_results": {"notes": ["Within 1.5 eV of the Fermi level the density of states, per eV and atom and averaged over about 0.1 eV, is highest (1.07) at +0.95 eV. Within 1.5 eV of the Fermi level it is lowest (0.55) at the lower end of that range.", "The remaining notes are on the crystal's structure and ground state.", "Started from a learned potential's guess instead, DFT relaxes the crystal into another form, with space group C2/m and 27.85 Å³ per atom, which is 6 meV per atom lower, and which the energy above the hull doesn't count."]}, "run_times": {"this_property": ["Our DFT code, r²SCAN single point with density of states (10 atoms, 9×9×9 k-mesh, 17×17×17 k-mesh for the density of states): 15 min on 16 vCPUs (Intel Xeon)."]}}